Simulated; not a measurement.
{"formula": "NaBr", "space_group": "Fm-3m", "property": "the elastic constants, and the bulk, shear and Young's moduli", "method": {"name": "small strains, starting from the crystal as relaxed in LAK", "program": "VASP 6.6.1", "run_in": "LAK", "as_run": ["VASP left the PAW compensation charge out of the functional (LNOAUGXC), except in each run's rough start in PBEsol.", "The strained cells have a finer grid for the orbitals than the relaxation had (PREC = Accurate).", "VASP strained the relaxed crystal, in LAK."], "in_general": "The cell is strained slightly along each independent direction, its atoms are relaxed, and the elastic constants are read from the stresses, in the ground state's own method and magnetic order. The moduli are Hill's means for a dense polycrystal at 0 K. They say how a perfect crystal gives at first, and nothing of when it yields or breaks. Our DFT code, VASP or ABINIT gives the forces and stresses, and our own scripts fit the constants to them. Outside our DFT code they also relax the atoms, and they correct VASP's stress for its cutoff."}, "notes": ["VASP strained the relaxed crystal, in LAK."], "values": {"bulk_modulus_in_GPa": 25, "shear_modulus_in_GPa": 14, "Young's_modulus_in_GPa": 36}, "structure": {"cell": {"a": 5.91}, "sites": [["Na", "4a", 0, 0, 0], ["Br", "4b", 0.5, 0.5, 0.5]], "relaxed_in": "LAK", "starting_structure": "a measured one from the Crystallography Open Database"}, "notes_on_the_results": {"notes": ["Elastic constants in GPa (atoms relaxed under strains of about 1%): C₁₁ = 50.9, C₁₂ = 11.5, C₄₄ = 11.4.", "A polycrystal, by Hill's mean: bulk modulus 24.6 GPa, shear modulus 14.2 GPa, Young's modulus 35.8 GPa, Poisson's ratio 0.26.", "VASP left the PAW compensation charge out of the functional (LNOAUGXC), except in each run's rough start in PBEsol. The crystal was first relaxed again with that setting, which made its volume 1.0% larger. This calculation doesn't test the error that LNOAUGXC itself brings.", "The strained cells have a finer grid for the orbitals than the relaxation had (PREC = Accurate).", "Each strained cell's stress is from a further run on its relaxed atoms, which was restarted until that stress changed by under 0.004 GPa."]}, "run_times": {"this_calculation": ["VASP, LAK single point for the elastic constants, 4 runs (2 atoms): from 66 s (5×5×5 k-mesh, light settings) to 7.7 min (7×7×7 k-mesh, restarted until its stress was steady) on 4 vCPUs, summing to 15 min.", "The learned potential PET-OMat, finite-difference Hessian to precondition DFT's relaxation for the elastic constants, 3 runs (2 atoms): 1 to 12 s each on 4 vCPUs, summing to 14 s.", "VASP, LAK relaxation for the elastic constants (2 atoms, 5×5×5 k-mesh, 3 steps): 6.7 min on 4 vCPUs (AMD EPYC).", "VASP, LAK relaxation in a fixed cell for the elastic constants, 2 runs (2 atoms, 7×7×7 k-mesh, 1 step): 2.9 to 5.3 min each on 4 vCPUs (AMD EPYC).", "Together these used 2.0 vCPU-hours."]}}